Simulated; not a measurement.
{"material": "amorphous SiO₂/largely crystalline HfO₂ with an oxide layer of 75% Zr and 25% Mg", "family": "dipole layers between amorphous silica and largely crystalline hafnia", "design": {"dopant": "Mg", "codopant": "Zr", "share": 75}, "added_cations_1e14_per_cm2": {"Mg": 1.81, "Zr": 5.44}, "method": "Learned potentials made this structure. NEP89 quenched the two films, and PET-MAD relaxed them, and then, with every mass set to 25 u, melted the middle of the stack at 5000 K, held it at 3200 K for 4.5 ps, cooled it to 1400 K in 9 ps and then to 100 K, and relaxed it. r²SCAN at 500 eV (PAW, Γ point, dipole correction) then relaxed it for up to 12 steps, towards 0.12 eV/Å. Atoms tagged 0 stayed where the potentials put them, and those tagged 2 moved as one body. The undoped stacks' and crystalline oxides' values were calculated beforehand in the DFT code, with the same PAW files. A threshold shift is the vacuum step of a blank, which is the same stack with a layer of HfO₂, less this stack's.", "check_against_measurements": "This method missed its check: for six elements, differences between mean shifts were 0.32 V off, where 0.25 was allowed and predicting no change gives 0.44. That supports a large change's direction, and not its size. The other quantities are unchecked. No measured shift was compared for Zr.", "limits": "There is no silicon channel, gate metal or fixed charge, and the layer was put at the interface by hand. The potentials have no explicit long-range electrostatics. PET-MAD's energies favour large dipoles more than r²SCAN's do, so it probably exaggerates differences between layers. The slab's free faces can set its gap. The melt's height is fixed by an assumed volume for each oxide, which the added thickness mostly repeats.", "note": "This is one small glass. Its step scatters from glass to glass by 0.6 to 1.2 V, depending on the layer, so only the mean of many is a prediction. A state's shares are as the DFT code divides it among the atoms, and another division would give other shares.", "zero_of_the_shifts": "The blank only adds HfO₂ to HfO₂, which should shift nothing, yet its vacuum step lies 0.26 ± 0.05 V from that of the stack with no layer, for an unknown cause. So the zero of these shifts is unsure by about that much, and those from the blank were mostly more negative than the measured ones. This layer's mean shift is negative from the blank and positive from the stack with no layer, so the calculation doesn't show which way it moves a threshold.", "threshold_shift_of_all_cells_V": {"mean": -0.092, "standard_error": 0.061, "cells": 128, "mean_from_the_stack_with_no_layer": 0.173}, "r2SCAN": {"vacuum_step_hafnia_less_silica_eV": -0.214, "slab_gap_eV": 3.457, "highest_filled_state_shares": {"O": 0.94, "Si": 0.01, "Hf": 0.04, "Zr": 0.0, "Mg": 0.0}, "lowest_empty_state_shares": {"O": 0.6, "Si": 0.38, "Hf": 0.0, "Zr": 0.02, "Mg": 0.0}, "threshold_shift_V": -1.374, "largest_force_left_eV_per_angstrom": 0.117, "dopants": {"Mg": {"effective_coordination_number": 4.38, "oxygen_bond_angstrom": 2.018, "share_of_its_oxygens_on_Si": 0.5, "share_of_its_oxygens_on_Hf": 0.4}, "Zr": {"effective_coordination_number": 5.36, "oxygen_bond_angstrom": 2.087, "share_of_its_oxygens_on_Si": 0.48, "share_of_its_oxygens_on_Hf": 0.45}}, "Si_O_Si_bridges": 39, "oxygens_on_one_Si": 17, "O_O_bonds": 0}, "structure_from_the_learned_potentials": {"cell_angstrom": [10.5, 10.5, 29.0], "elements": "O Si O O Si O O O O O O O Si Si O O Si Si O O Si O O O O O O Si Si O Si Si O Si Si Si O Si O O O Si Si O O O O O Si Si O O Si Si O O O O O O Si O O O O Si O O O O Si O O O O Hf O O Hf O O O O O O O Hf O O O O O O Hf O O O O Hf O O O Hf Hf O O Hf Hf O O O O O O O O Hf O Hf O Hf Hf O Hf O Hf O Hf O Hf Hf O Hf O O Hf O Hf Hf O O Hf O Hf Zr O Mg O O O O O O O Zr Mg Zr O O O Zr Zr O O O Zr", "tags": "1110101000100111000001001001111110110001010111110001001000010100101100101222221122111122212121221122121111222111111212221222212121112121222112111111111111111111111111", "positions_angstrom": [[2.113, 2.376, 14.254], [1.584, 9.088, 16.319], [9.223, 2.651, 11.524], [10.174, 3.996, 5.346], [5.774, 2.662, 11.655], [6.128, 1.006, 5.824], [5.585, 1.998, 10.168], [4.032, 7.667, 8.448], [0.287, 7.834, 7.662], [8.171, 8.088, 8.012], [4.568, 2.272, 12.647], [9.475, 1.37, 5.738], [5.433, 10.312, 6.719], [3.616, 4.173, 9.619], [9.597, 8.737, 10.011], [8.988, 10.442, 11.918], [9.619, 8.668, 8.412], [2.504, 10.096, 6.98], [2.319, 4.42, 5.725], [2.261, 8.677, 6.178], [0.765, 8.012, 6.118], [6.826, 6.492, 10.052], [1.303, 0.606, 6.607], [10.314, 9.224, 5.507], [6.998, 9.124, 10.988], [5.412, 8.695, 6.401], [7.575, 3.194, 5.648], [2.024, 8.958, 12.176], [5.118, 0.688, 17.288], [4.358, 5.428, 10.22], [5.587, 8.733, 11.728], [8.365, 1.332, 11.405], [10.336, 4.321, 9.945], [4.936, 7.294, 7.144], [5.754, 5.817, 11.043], [10.172, 3.969, 11.532], [6.409, 2.52, 7.951], [6.594, 1.3, 9.012], [6.242, 6.45, 7.591], [1.034, 3.397, 12.204], [8.523, 5.543, 8.57], [8.6, 8.944, 11.303], [10.264, 0.127, 6.391], [7.965, 1.124, 9.821], [9.77, 5.129, 12.57], [4.945, 0.474, 15.631], [3.166, 8.46, 13.203], [4.543, 9.214, 10.538], [9.132, 2.937, 6.055], [0.816, 5.0, 5.979], [6.099, 10.469, 8.202], [2.222, 8.278, 10.65], [6.217, 2.586, 6.325], [9.75, 4.507, 8.444], [0.636, 8.45, 12.81], [9.269, 3.171, 7.659], [0.504, 5.069, 7.577], [4.152, 6.164, 6.267], [0.719, 6.55, 5.414], [2.106, 0.116, 12.04], [3.755, 4.588, 6.498], [5.49, 9.557, 13.138], [2.544, 9.824, 8.572], [3.454, 4.271, 8.061], [8.698, 7.625, 12.152], [7.463, 6.754, 8.583], [6.116, 4.292, 11.602], [7.004, 1.739, 12.298], [3.888, 0.28, 6.578], [4.923, 3.544, 5.999], [3.334, 8.731, 9.545], [9.679, 10.195, 7.854], [1.403, 2.167, 17.902], [2.849, 2.395, 21.634], [0.123, 2.387, 21.828], [4.253, 7.637, 22.124], [2.881, 0.638, 23.585], [8.133, 0.639, 23.585], [0.022, 4.162, 18.267], [9.438, 9.341, 18.301], [0.117, 5.884, 21.833], [8.127, 4.138, 23.599], [2.294, 10.302, 15.533], [6.657, 3.481, 16.273], [9.156, 2.512, 18.021], [3.985, 4.103, 19.837], [9.5, 4.134, 22.124], [2.877, 4.136, 23.594], [0.442, 0.632, 23.643], [9.214, 7.521, 20.005], [2.84, 5.881, 21.636], [1.12, 3.977, 16.298], [8.09, 5.881, 21.638], [7.846, 5.776, 19.449], [8.1, 2.397, 21.638], [0.124, 9.382, 21.825], [4.022, 1.942, 17.669], [3.982, 0.707, 20.063], [1.591, 2.386, 23.216], [8.13, 7.635, 23.589], [4.041, 7.713, 19.81], [5.688, 7.641, 23.654], [7.766, 9.28, 19.552], [2.516, 2.461, 16.17], [5.216, 7.885, 15.863], [1.515, 0.609, 19.835], [4.253, 4.138, 22.123], [6.842, 2.39, 23.221], [5.37, 9.386, 21.832], [6.731, 0.415, 19.987], [6.56, 5.939, 17.754], [1.36, 6.003, 17.839], [8.659, 7.884, 14.816], [1.497, 4.142, 19.585], [9.365, 5.88, 18.041], [0.438, 7.635, 23.648], [5.472, 4.268, 17.571], [5.693, 0.638, 23.646], [9.505, 7.633, 22.121], [5.686, 4.138, 23.652], [0.008, 0.668, 18.4], [4.259, 0.64, 22.12], [2.878, 7.634, 23.591], [6.837, 5.887, 23.224], [5.374, 2.39, 21.831], [8.255, 2.148, 16.085], [5.366, 5.889, 21.837], [2.902, 9.522, 19.544], [2.848, 9.385, 21.635], [2.774, 5.912, 19.484], [0.039, 7.597, 18.446], [6.583, 1.297, 17.668], [1.59, 9.382, 23.216], [1.541, 9.524, 17.917], [8.1, 9.385, 21.636], [2.78, 2.319, 19.554], [0.436, 4.133, 23.65], [9.51, 0.634, 22.118], [6.84, 9.386, 23.218], [3.978, 6.006, 17.79], [6.692, 7.58, 19.662], [1.586, 5.882, 23.22], [6.69, 3.9, 19.243], [7.627, 2.097, 19.551], [4.086, 9.096, 14.872], [2.635, 7.861, 16.025], [0.406, 3.96, 14.238], [7.108, 8.958, 17.512], [9.25, 4.214, 19.978], [9.307, 3.151, 14.915], [1.085, 5.883, 14.527], [1.536, 7.66, 19.744], [2.983, 3.05, 10.449], [3.695, 4.096, 16.124], [2.514, 2.021, 12.346], [6.159, 0.713, 13.946], [9.971, 7.045, 13.582], [0.138, 8.351, 16.268], [7.679, 0.435, 15.087], [9.787, 0.561, 16.48], [2.346, 5.725, 16.081], [5.431, 7.69, 17.891], [9.249, 0.758, 19.97], [4.479, 9.778, 17.953], [5.429, 7.081, 12.006], [8.583, 9.365, 16.11]]}, "structure_after_r2SCAN": {"cell_angstrom": [10.5, 10.5, 29.0], "elements": "O Si O O Si O O O O O O O Si Si O O Si Si O O Si O O O O O O Si Si O Si Si O Si Si Si O Si O O O Si Si O O O O O Si Si O O Si Si O O O O O O Si O O O O Si O O O O Si O O O O Hf O O Hf O O O O O O O Hf O O O O O O Hf O O O O Hf O O O Hf Hf O O Hf Hf O O O O O O O O Hf O Hf O Hf Hf O Hf O Hf O Hf O Hf Hf O Hf O O Hf O Hf Hf O O Hf O Hf Zr O Mg O O O O O O O Zr Mg Zr O O O Zr Zr O O O Zr", "tags": "1110101000100111000001001001111110110001010111110001001000010100101100101222221122111122212121221122121111222111111212221222212121112121222112111111111111111111111111", "positions_angstrom": [[2.162, 2.015, 14.022], [1.745, 8.694, 15.937], [9.272, 2.574, 11.436], [10.174, 3.996, 5.346], [5.81, 2.608, 11.652], [6.128, 1.006, 5.824], [5.602, 1.961, 10.165], [4.032, 7.667, 8.448], [0.287, 7.834, 7.662], [8.171, 8.088, 8.012], [4.591, 2.169, 12.597], [9.475, 1.37, 5.738], [5.433, 10.312, 6.719], [3.602, 4.139, 9.607], [9.65, 8.69, 10.005], [9.008, 10.38, 11.891], [9.619, 8.668, 8.412], [2.504, 10.096, 6.98], [2.319, 4.42, 5.725], [2.261, 8.677, 6.178], [0.765, 8.012, 6.118], [6.819, 6.416, 10.029], [1.303, 0.606, 6.607], [10.314, 9.224, 5.507], [7.073, 8.987, 10.9], [5.412, 8.695, 6.401], [7.575, 3.194, 5.648], [2.093, 8.785, 12.092], [5.306, 0.318, 17.075], [4.356, 5.355, 10.254], [5.646, 8.646, 11.633], [8.402, 1.266, 11.363], [10.372, 4.284, 9.908], [4.936, 7.294, 7.144], [5.773, 5.746, 11.041], [10.24, 3.87, 11.476], [6.409, 2.52, 7.951], [6.594, 1.3, 9.012], [6.242, 6.45, 7.591], [1.115, 3.26, 12.08], [8.523, 5.543, 8.57], [8.663, 8.861, 11.31], [10.264, 0.127, 6.391], [7.972, 1.077, 9.788], [9.828, 5.011, 12.512], [5.07, 0.227, 15.428], [3.312, 8.315, 13.026], [4.585, 9.182, 10.485], [9.132, 2.937, 6.055], [0.816, 5.0, 5.979], [6.099, 10.469, 8.202], [2.266, 8.118, 10.566], [6.217, 2.586, 6.325], [9.75, 4.507, 8.444], [0.753, 8.279, 12.791], [9.269, 3.171, 7.659], [0.504, 5.069, 7.577], [4.152, 6.164, 6.267], [0.719, 6.55, 5.414], [2.148, -0.074, 11.845], [3.755, 4.588, 6.498], [5.596, 9.468, 13.029], [2.544, 9.824, 8.572], [3.454, 4.271, 8.061], [8.808, 7.582, 12.199], [7.463, 6.754, 8.583], [6.146, 4.23, 11.6], [7.054, 1.691, 12.264], [3.888, 0.28, 6.578], [4.923, 3.544, 5.999], [3.347, 8.711, 9.521], [9.679, 10.195, 7.854], [1.611, 1.723, 17.596], [3.149, 1.929, 21.291], [0.424, 1.921, 21.485], [4.553, 7.17, 21.781], [3.182, 0.172, 23.242], [8.433, 0.173, 23.242], [0.28, 3.722, 17.952], [9.625, 8.861, 17.903], [0.417, 5.417, 21.49], [8.427, 3.672, 23.256], [2.497, 10.0, 15.35], [6.806, 3.022, 15.937], [9.393, 2.09, 17.713], [4.271, 3.659, 19.47], [9.8, 3.668, 21.781], [3.177, 3.669, 23.251], [0.743, 0.166, 23.3], [9.512, 7.075, 19.671], [3.141, 5.415, 21.294], [1.366, 3.576, 16.028], [8.391, 5.415, 21.295], [8.108, 5.318, 19.11], [8.4, 1.931, 21.295], [0.424, 8.916, 21.482], [4.24, 1.582, 17.447], [4.226, 0.241, 19.73], [1.891, 1.92, 22.873], [8.43, 7.168, 23.246], [4.317, 7.255, 19.442], [5.989, 7.175, 23.311], [8.02, 8.842, 19.245], [2.729, 2.014, 15.885], [5.427, 7.513, 15.588], [1.763, 0.117, 19.458], [4.553, 3.672, 21.78], [7.142, 1.923, 22.878], [5.67, 8.92, 21.489], [6.992, -0.037, 19.724], [6.789, 5.497, 17.439], [1.611, 5.594, 17.536], [8.611, 7.374, 14.776], [1.778, 3.701, 19.248], [9.613, 5.434, 17.691], [0.739, 7.169, 23.306], [5.679, 3.826, 17.286], [5.993, 0.172, 23.303], [9.805, 7.166, 21.778], [5.986, 3.672, 23.309], [0.231, 0.209, 18.034], [4.559, 0.174, 21.777], [3.178, 7.168, 23.248], [7.137, 5.421, 22.881], [5.674, 1.924, 21.488], [8.464, 1.766, 15.813], [5.667, 5.423, 21.494], [3.12, 9.06, 19.201], [3.148, 8.919, 21.292], [3.035, 5.462, 19.152], [0.296, 7.16, 18.133], [6.775, 0.914, 17.445], [1.89, 8.916, 22.873], [1.65, 8.958, 17.576], [8.4, 8.919, 21.293], [3.025, 1.864, 19.234], [0.736, 3.667, 23.307], [9.81, 0.168, 21.775], [7.14, 8.92, 22.875], [4.216, 5.556, 17.443], [6.981, 7.117, 19.35], [1.886, 5.416, 22.877], [6.974, 3.47, 18.92], [7.87, 1.644, 19.246], [4.309, 8.808, 14.705], [2.831, 7.492, 15.708], [0.584, 3.644, 14.094], [7.23, 8.632, 17.267], [9.539, 3.776, 19.652], [9.487, 2.776, 14.638], [1.276, 5.557, 14.335], [1.792, 7.217, 19.444], [3.026, 2.923, 10.335], [3.921, 3.642, 15.792], [2.57, 1.816, 12.135], [6.229, 0.612, 13.842], [10.109, 6.828, 13.584], [0.3, 8.009, 15.682], [7.796, 0.085, 14.838], [9.979, 0.161, 16.15], [2.618, 5.319, 15.786], [5.681, 7.238, 17.604], [9.499, 0.271, 19.612], [4.616, 9.381, 17.606], [5.469, 7.018, 11.984], [8.686, 8.997, 15.846]]}, "run_times": ["melt and quench of 2 cells with the learned potential PET-MAD, 64 runs (166 atoms): 2,265 to 5,915 s each on 4 vCPUs (AMD EPYC, Intel Xeon).", "r²SCAN relaxation, 128 runs (166 atoms): 116 to 1,186 s each on 16 vCPUs (AMD EPYC, Intel Xeon).", "HSE06 single point, 4 runs (166 atoms): 663 to 795 s each on 16 vCPUs (AMD EPYC, Intel Xeon)."]}